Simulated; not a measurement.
{"formula": "Mg30NiNbO32", "space_group": "P4/mmm", "property": "band gap", "method": {"name": "HSE06, without phonons or spin–orbit coupling", "program": "dft", "known_error": "In our tests on 44 magnetic insulators of 3d metals, HSE06 missed the measured gap, mostly an edge of absorption, by 0.7 eV on average, and was usually too wide."}, "notes": ["Whether the gap is direct is left open, since the calculated cell is nearly 32 copies of a smaller one, whose bands it folds together.", "An atomic sphere holds only a third to three quarters of a 4d or 5d ion's spin.", "The remaining notes are on the crystal's structure and ground state.", "r²SCAN+U can choose the wrong magnetic order, or give one to a crystal that really has none."], "caution": "Some of these results are doubtful; see the notes after them.", "structure": {"cell": {"a": 8.444, "c": 8.445}, "sites": [["Mg", "1a", 0, 0, 0], ["Mg", "1c", 0.5, 0.5, 0], ["Mg", "2e", 0, 0.5, 0.5], ["Mg", "2f", 0, 0.5, 0], ["Mg", "4j", 0.2497, 0.2497, 0], ["Mg", "4k", 0.2474, 0.2474, 0.5], ["Mg", "8s", 0.2493, 0, 0.2504], ["Mg", "8t", 0.2479, 0.5, 0.2481], ["Ni", "1b", 0, 0, 0.5], ["Nb", "1d", 0.5, 0.5, 0.5], ["O", "2g", 0, 0, 0.2484], ["O", "2h", 0.5, 0.5, 0.2375], ["O", "4i", 0, 0.5, 0.2485], ["O", "4l", 0.2494, 0, 0], ["O", "4m", 0.2495, 0, 0.5], ["O", "4n", 0.2483, 0.5, 0], ["O", "4o", 0.2374, 0.5, 0.5], ["O", "8r", 0.25, 0.25, 0.2504]], "relaxed_in": "r²SCAN+U (U = 2.4 eV on Ni)", "starting_structure": "a calculated one from the Alexandria database"}, "values": {"band_gap_eV": 1.92, "gap_type": null, "least_direct_gap_eV": null, "sizes_of_the_largest_moments_within_atomic_spheres_μB": {"Ni": 1.71, "Nb": 1.44}}, "ground_state": {"method": "r²SCAN+U", "program": "dft", "energy_above_hull_meV_per_atom": 74, "band_gap_eV": 0.76, "magnetic_order": "ferrimagnetic", "kind_of_order_is_decided_in_this_method": false}, "notes_on_the_results": {"notes": ["HSE06 can hold up moments and open a false gap in a compound of a 4d or 5d metal that is really a metal, as many ruthenates and molybdates are.", "The remaining notes are on the crystal's structure and ground state.", "The lowest calculated mixture of competing phases rests on the fitted energy of Ni, with which that metal's compounds are usually off by 0.1 eV for each of its atoms, and seldom by over 0.3. Alloys and other metal-rich compounds of Ni are left out in r²SCAN+U, and one of them might lower the mixture.", "The magnetic order is undecided, since the lowest states are too close to rank with confidence."]}, "run_times": {"this_property": ["HSE06 single point with band energies (64 atoms, 8 k-points, bands at 4 k-points, spin-polarised): 94 s on 32 vCPUs (Intel Xeon)."]}}